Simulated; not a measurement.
{"formula": "FeSb2O4", "space_group": "P4_2/mbc", "property": "the optical frequencies, with the atoms that move in each", "method": {"name": "lattice dynamics at Γ, starting from the crystal as relaxed in HSE06+D3", "program": "our DFT code", "as_run": ["Our DFT code calculated the vibrations at Γ by perturbation theory in HSE06+D3, for the relaxed crystal, in its magnetic order. The force constants come from a coarser k-mesh than usual, on which soft polar vibrations come out too soft."], "in_general": "The harmonic frequencies at the zone centre of the primitive cell are calculated in the ground state's own method and magnetic order, for a metal or an insulator. They leave out the longitudinal shift, anharmonicity and the rest of the zone, so they can't show that a crystal is stable. Against 15 or more crystals' measurements, r²SCAN's and HSE06's highest frequency was typically 2 or 3% off, more if soft. Our DFT code gives the force constants, or VASP the forces on displaced atoms, from which our own scripts take them. The scripts impose the crystal's symmetry and the acoustic sum rule, and find the modes."}, "notes": ["Our DFT code calculated the vibrations at Γ by perturbation theory in HSE06+D3, for the relaxed crystal, in its magnetic order. The force constants come from a coarser k-mesh than usual, on which soft polar vibrations come out too soft."], "caution": "Some of these results are doubtful; see the notes after them.", "values": {"lowest_optical_vibration_at_Γ_in_cm⁻¹": null, "highest_vibration_at_Γ_without_the_longitudinal_shift_in_cm⁻¹": null}, "structure": {"cell": {"a": 8.554, "c": 5.856}, "sites": [["Fe", "4d", 0, 0.5, 0.25], ["Sb", "8h", 0.1652, 0.1743, 0], ["O", "8g", 0.1785, 0.6785, 0.25], ["O", "8h", 0.143, 0.3993, 0]], "relaxed_in": "HSE06+D3", "starting_structure": "a measured one from the Crystallography Open Database"}, "notes_on_the_results": {"notes": ["This tool's values are printed only as calculated, and are too unsure to count as results. It has a soft vibration that may be polar, which may need a finer k-mesh than is used for a cell of this size.", "Optical vibrations at Γ in cm⁻¹, each with the element that has the largest share of its kinetic energy: 88i (×2, 95% O), 43 (62% Sb), 47 (×2, 90% Sb), 54 (79% Sb), 71 (82% Sb), 81 (×2, 72% Sb), 82 (×2, 60% Sb), 90 (51% O), 93 (81% Sb), 104 (50% O), 115 (87% Sb), 124 (93% Sb), 127 (85% Sb), 135 (×2, 43% Fe), 137 (×2, 58% Sb), 143 (53% Fe), 147 (×2, 43% O), 169 (71% Sb), 171 (61% O), 183 (84% Sb), 183 (×2, 69% O), 186 (66% O), 187 (86% Sb), 200 (92% Sb), 203 (×2, 71% Fe), 210 (61% Fe), 227 (×2, 45% Fe), 246 (×2, 52% Fe), 254 (80% O), 258 (×2, 47% O), 288 (53% Fe), 311 (78% O), 312 (74% O), 315 (79% O), 332 (×2, 80% O), 352 (×2, 51% O), 352 (64% O), 371 (84% O), 388 (88% O), 403 (84% O), 414 (×2, 89% O), 449 (100% O), 478 (×2, 87% O), 484 (90% O), 491 (×2, 96% O), 502 (92% O), 532 (98% O), 547 (92% O), 588 (×2, 93% O), 590 (×2, 93% O), 595 (93% O), 595 (93% O), 611 (92% O), 631 (94% O), 639 (×2, 93% O), 685 (95% O), 720 (94% O), 724 (×2, 94% O), 724 (92% O), 764 (93% O). In a polar crystal these are the transverse frequencies.", "An imaginary frequency means that in HSE06+D3 the crystal would distort along that vibration. Moving the atoms along the vibration at 88i cm⁻¹ would lower the space group to C2/c or P2_1/c, or further, depending on how its components are combined.", "By site, the lowest vibration's kinetic energy is 54% O2 and 41% O1.", "With an imaginary vibration, no element's frequency in step with its copies is given, nor the root mean square of all."], "on_the_method": {"caveats": ["D3's coefficients change steeply with this crystal's size, which may have given it a false cell, energy, modulus or magnetic order."]}}, "run_times": {"this_calculation": ["Our DFT code, HSE06+D3 DFPT Γ-point phonons with their ground state (28 atoms, 8 k-points, spin-polarised): 60 min on 32 vCPUs (AMD EPYC)."]}}